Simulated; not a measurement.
{"formula": "La5Zn2Sn", "space_group": "I4/mcm", "property": "Raman spectrum", "method": {"name": "harmonic modes at Γ, from force constants by displacements in r²SCAN", "program": "The DFT code, with our own scripts for the modes and their symmetries", "known_error": "In our tests on 8 metals, half of 23 measured Raman lines were met within 2.1%, but three were 13 to 15% off."}, "notes": ["The lines' areas aren't calculated.", "Scattering by magnons is left out.", "The k-points can move a metal's low modes far: in our tests a denser mesh raised one by half in one metal, and made a large imaginary one real in another.", "The values leave out spin–orbit coupling.", "The remaining notes are on the crystal's structure and ground state.", "r²SCAN can give a metal moments that are too large, or that the real one lacks, and can choose the wrong order."], "caution": "Some of these results are doubtful; see the notes after them.", "structure": {"cell": {"a": 8.634, "c": 13.303}, "sites": [["La", "4c", 0, 0, 0], ["La", "16l", 0.1572, 0.6572, 0.3548], ["Zn", "8h", 0.1377, 0.6377, 0], ["Sn", "4a", 0, 0, 0.25]], "relaxed_in": "r²SCAN", "starting_structure": "a measured one from the Crystallography Open Database"}, "values": {"lines_allowed_by_symmetry": 13, "strongest_line_cm-1": null, "strongest_line_percent_of_area": null, "strongest_line_efficiency_1e-9_per_cm_per_sr": null, "total_efficiency_1e-9_per_cm_per_sr": null, "lines": [{"frequency_cm-1": 32, "symmetry": "Eg", "kinetic_energy_and_motion": "La 80%, Sn 18%"}, {"frequency_cm-1": 45, "symmetry": "A1g", "kinetic_energy_and_motion": "La 66%, Zn 34%"}, {"frequency_cm-1": 49, "symmetry": "B2g", "kinetic_energy_and_motion": "La 80%, Zn 20%"}, {"frequency_cm-1": 56, "symmetry": "Eg", "kinetic_energy_and_motion": "La 78%, Zn 20%"}, {"frequency_cm-1": 70, "symmetry": "B1g", "kinetic_energy_and_motion": "La 90%"}, {"frequency_cm-1": 80, "symmetry": "Eg", "kinetic_energy_and_motion": "La 93%"}, {"frequency_cm-1": 83, "symmetry": "B2g", "kinetic_energy_and_motion": "La 98%"}, {"frequency_cm-1": 95, "symmetry": "Eg", "kinetic_energy_and_motion": "Sn 69%, La 27%"}, {"frequency_cm-1": 97, "symmetry": "A1g", "kinetic_energy_and_motion": "La 100%"}, {"frequency_cm-1": 110, "symmetry": "B1g", "kinetic_energy_and_motion": "Zn 90%"}, {"frequency_cm-1": 112, "symmetry": "Eg", "kinetic_energy_and_motion": "Zn 74%, La 22%"}, {"frequency_cm-1": 131, "symmetry": "B2g", "kinetic_energy_and_motion": "Zn 78%, La 22%"}, {"frequency_cm-1": 132, "symmetry": "A1g", "kinetic_energy_and_motion": "Zn 66%, La 34%"}], "optical_modes_by_where_symmetry_allows_them": {"Raman": "3A1g + 2B1g + 3B2g + 5Eg", "infrared": "4A2u + 7Eu", "neither Raman nor infrared": "2A1u + 3A2g + 3B1u + B2u"}}, "ground_state": {"method": "r²SCAN", "program": "dft", "energy_above_hull_meV_per_atom": 11, "magnetic_order": "ferromagnetic"}, "notes_on_the_results": {"notes": ["The run for the vibrations, on its own k-mesh and smearing, lost the crystal's weak moments. The largest, on La, went from 0.228 to 0.000 μB. So these frequencies aren't those of the crystal's own magnetic state, which may have others.", "In r²SCAN the crystal has no gap, so any laser would be in resonance.", "Its harmonic spectrum, by frozen waves, isn't settled, since shifts of the atoms by about 0.003 Å changed the energy or the moments by more than harmonic forces allow. So its stability isn't known, and the same may have spoilt the numbers here.", "The remaining notes are on the crystal's structure and ground state.", "Its cell's c ends 7% shorter than in the measured structure from which it began, which is beyond the usual error."]}, "run_times": {"this_property": ["r²SCAN finite-difference Γ-point phonons with their ground state (16 atoms, 200 k-points, spin-polarised): 19 min on 16 vCPUs (AMD EPYC)."]}}